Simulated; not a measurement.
{"formula": "KCeI4", "space_group": "C2/m", "property": "orbital make-up of the electronic states", "method": {"name": "r²SCAN+rVV10, with Löwdin's projections of the states", "program": "our DFT code", "known_error": "In our tests on 61 crystals, our DFT code and VASP agreed within 0.05 eV on a centre and 1 point on a share nine times in ten, but another choice of orbitals often changes a share by 10 to 60% of itself, and typically moves a centre by 0.1 eV, or by 0.3 for an early metal's d and 0.7 for a metal's p."}, "notes": ["Our DFT code projects the states on free atoms' orbitals, made orthogonal by Löwdin's method, and our own script averages over energy, so counts and shares are approximate.", "A shell's centre is the mean energy of the middle 80% of its filled states, over all its element's atoms, and its marks are the means around their 10% and 90% points. Its count includes its share of the bonds, so a formally empty shell has one too.", "Energies are from the valence-band top, and states are counted down to −12 eV, or −17 for K 3p, Ce 5d and I 5p. A shell may have gaps between its marks, so its centre is a mean and needn't be a level. Weight in a distant band can pull a mark far out, and the centre too.", "The shares of the highest filled and the lowest empty state are means over any states that are degenerate with them. Those within 0.3 eV can differ, since a flatter band nearby can outweigh that state.", "The rest of the states lies in shells that aren't named, such as most elements' outer s, or in no orbital, as between the atoms. Most metals' empty p shells aren't projected on, so their neighbours' counts and shares take in part of that weight.", "The d shell of Ce is wide enough to take in part of the neighbours' states, so its weight in the filled states can be too high.", "These states are calculated without spin–orbit coupling, which would split Ce 4f and I 5p.", "The remaining notes are on the crystal's structure and ground state.", "r²SCAN leaves the 4f electron of trivalent Ce at the Fermi level, which can make an insulator a metal. A partly filled 4f shell has several states in r²SCAN, and a calculation can end in one that is up to 0.1 eV per atom above the lowest.", "r²SCAN+rVV10 can choose the wrong magnetic order, or give one to a crystal that really has none."], "caution": "The crystal's structure or ground state is in some doubt; see the notes after the results.", "values": {"filled_shells": {"K 3p": {"electrons_per_atom": 6.0, "centre_eV": -13.61, "lower_mark_eV": -13.7, "upper_mark_eV": -13.5}, "Ce 5d": {"electrons_per_atom": 1.7, "centre_eV": null, "lower_mark_eV": null, "upper_mark_eV": -1.9}, "Ce 4f": {"electrons_per_atom": 1.2, "centre_eV": -0.19, "lower_mark_eV": -1.8, "upper_mark_eV": 0.0}, "I 5p": {"electrons_per_atom": 5.4, "centre_eV": -2.19, "lower_mark_eV": -3.2, "upper_mark_eV": -1.4}}, "shares_within_0.3_eV_of_the_valence_band_top_percent": {"Ce 4f": 100}, "shares_within_0.3_eV_of_the_conduction_band_bottom_percent": {"Ce 4f": 95, "I 5p": 4, "Ce 5d": 1, "the rest": 1}, "shares_of_the_highest_filled_state_percent": {"Ce 4f": 100}, "shares_of_the_lowest_empty_state_percent": {"Ce 4f": 94, "Ce 5d": 3, "I 5p": 1, "the rest": 1}}, "structure": {"cell": {"a": 13.994, "b": 4.705, "c": 8.622, "beta": 102.76}, "sites": [["K", "2a", 0, 0, 0], ["Ce", "2d", 0, 0.5, 0.5], ["I", "4i", 0.1283, 0, 0.3998], ["I", "4i", 0.3679, 0, 0.1614]], "relaxed_in": "r²SCAN+rVV10", "starting_structure": "a calculated one from the Alexandria database"}, "ground_state": {"method": "r²SCAN+rVV10", "program": "our DFT code", "energy_above_hull_meV_per_atom": 65, "magnetic_order": "antiferromagnetic", "kind_of_order_is_decided_in_this_method": false}, "notes_on_the_results": {"notes": ["Part of Ce 5d lies far down, among the s bands, which pull its lower mark down to −10.8 eV, and can pull its centre too, which comes out at −3.36 eV, so neither is given as a value.", "The highest energy at which K 3p holds most of the states is −13.53 eV, and the next band begins 0.60 eV above that.", "The remaining notes are on the crystal's structure and ground state.", "The magnetic order is undecided, since the states that were compared may fill their orbitals differently.", "Beside the open 4f shell of trivalent Ce, the gap in r²SCAN+rVV10 usually opens at the 4f levels, and one of this size was typically a third of HSE06's in our tests."]}, "run_times": {"this_property": ["Our DFT code, r²SCAN+rVV10 single point with density of states (12 atoms, 36 k-points, 392-point k-mesh for the density of states, spin-polarised): 7.8 min on 16 vCPUs (Intel Xeon)."]}}